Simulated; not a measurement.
{"formula": "MgHfPt2", "space_group": "Cmcm", "property": "orbital make-up of the electronic states", "method": {"name": "r²SCAN, with Löwdin's projections of the states", "program": "our DFT code", "known_error": "In our tests on 61 crystals, our DFT code and VASP agreed within 0.05 eV on a centre and 1 point on a share nine times in ten, but another choice of orbitals often changes a share by 10 to 60% of itself, and typically moves a centre by 0.1 eV, or by 0.3 for an early metal's d and 0.7 for a metal's p."}, "notes": ["Our DFT code projects the states on free atoms' orbitals, made orthogonal by Löwdin's method, and our own script averages over energy, so counts and shares are approximate.", "A shell's centre is the mean energy of the middle 80% of its filled states, over all its element's atoms, and its marks are the means around their 10% and 90% points. Its count includes its share of the bonds, so a formally empty shell has one too.", "Energies are from the Fermi level, and states are counted down to −12 eV, or −17 for Hf 5d. A shell may have gaps between its marks, so its centre is a mean and needn't be a level. Weight in a distant band can pull a mark far out, and the centre too.", "Densities of states are of both spins, and are converged to about 5%, except beside narrow peaks and in dips. Those at the Fermi level are averaged over about 0.1 eV, so beside a steep edge they take in its tail.", "The rest of the states lies in shells that aren't named, such as most elements' outer s, or in no orbital, as between the atoms. Most metals' empty p shells aren't projected on, so their neighbours' counts and shares take in part of that weight.", "These states are calculated without spin–orbit coupling, which would split Hf 5d and Pt 5d."], "caution": "The crystal's structure or ground state is in some doubt; see the notes after the results.", "values": {"filled_shells": {"Hf 5d": {"electrons_per_atom": 3.0, "centre_eV": -3.54, "lower_mark_eV": -5.8, "upper_mark_eV": -0.5}, "Pt 5d": {"electrons_per_atom": 9.1, "centre_eV": -3.83, "lower_mark_eV": -5.4, "upper_mark_eV": -2.1}}, "states_at_the_fermi_level_per_eV_per_atom": 0.49, "mean_states_per_eV_per_atom_in_ranges_from_the_fermi_level": {"−1.5 to 0 eV": 0.43, "−0.3 to 0 eV": 0.48, "0 to 0.3 eV": 0.48, "0 to 1.5 eV": 0.43}, "shares_at_the_fermi_level_percent": {"Hf 5d": 38, "Pt 5d": 29, "the rest": 34}, "states_at_the_fermi_level_per_eV_per_atom_of_its_element": {"Hf 5d": 0.74, "Pt 5d": 0.28}}, "structure": {"cell": {"a": 6.705, "b": 8.951, "c": 4.613}, "sites": [["Mg", "4c", 0, 0.108, 0.25], ["Hf", "4c", 0, 0.6381, 0.25], ["Pt", "8g", 0.2246, 0.3717, 0.25]], "relaxed_in": "r²SCAN", "starting_structure": "a calculated one from the Alexandria database"}, "ground_state": {"method": "r²SCAN", "program": "our DFT code", "energy_above_hull_meV_per_atom": 28, "magnetic_order": "none"}, "notes_on_the_results": {"notes": ["Within 1.5 eV of the Fermi level the density of states, per eV and atom and averaged over about 0.1 eV, is highest (0.63) at the upper end of that range. Within 1.5 eV of the Fermi level it is lowest (0.28) at the lower end of that range.", "The remaining notes are on the crystal's structure and ground state.", "Another structure of this formula, one from the Materials Project in space group Fm-3m, lies 18 meV per atom below the crystal."]}, "run_times": {"this_property": ["Our DFT code, r²SCAN single point with density of states (8 atoms, 392 k-points, 2,016-point k-mesh for the density of states): 23 s on 16 vCPUs (AMD EPYC)."]}}